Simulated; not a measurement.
{"material": "amorphous Al₀.₆Si₀.₄O₁.₇ on 4H-SiC", "family": "amorphous insulators on GaN and silicon carbide", "design": {"channel": "4H-SiC", "host": "Al", "guest": "Si", "share": 0.4, "nitrogen": 0}, "what": "one periodic stack of amorphous Al₀.₆Si₀.₄O₁.₇ and 4H-SiC(0001), with two interfaces", "formula": "Al24C120H24O80Si136", "method": "Quenched from the melt with the learned potential PET-MAD, and partly relaxed in r²SCAN with the channel's inner planes held. The barriers use this stack's line-up, HSE06 edges for the channel, and dielectric-dependent PBE0 edges for the vibrating glass. The channel is two mirrored halves, whose backs are capped with hydrogen and face each other across a gap.", "check_against_measurements": {"summary": "Barriers for holes were compared with 18 photoemission values from three groups, mostly of simple oxides on GaN. A change of insulator within one group's values was 0.63 eV off, against 1.03 eV for predicting no change, but among the metal oxides alone it was hardly better than predicting no change. Barriers for electrons failed the same check (1.6 eV off, no better than no change), and oxynitrides, the interface's own dipole and the other properties are unchecked.", "properties": {"barrier for holes": {"bar": "missed, with an error in a change of 0.63 eV, where 0.5 was allowed and predicting no change gives 1.03", "least_change_taken_as_resolved": "0.65 eV"}}, "failed": {"barrier for electrons": "an error in a change of 1.63 eV, against a bar of 0.50 and 1.60 for predicting no change"}}, "caveats": ["The hybrid's gaps of these glasses can miss those of real films by about 2 eV either way. Silica's is 9.9 eV against a measured 8.9 (Afanas'ev and Stesmans, 2000), and MgO's barriers on GaN are 2.3 eV for holes and 0.1 for electrons, against a measured 1.2 and 2.8 (Supardan and colleagues, 2019)."], "caution": "Some of these results are doubtful; see the notes after them.", "against_photoemission": "This very pair wasn't compared. In the check's Al₂O₃ on 4H-SiC, the insulator's conduction edge over the channel's valence edge is 0.82 eV below one group's measured value, and the barrier for holes is 0.71 eV above one group's measured value. This design may miss by another amount.", "quench_ps": 13.8, "barriers_ev": {"electrons": 2.139, "holes": 2.86}, "r2scan_gap_at_one_k_point_ev": 2.541, "largest_force_left_ev_angstrom": 0.073, "structure_from_learned_potential": {"lattice_angstrom": [[9.228, 5.328, 0.0], [-9.228, 5.328, 0.0], [0.0, 0.0, 46.493]], "sites_fractional": [["Si", 0.0035, 0.5066, 0.5887], ["Si", 0.166, 0.8325, 0.5893], ["Si", 0.002, 0.0026, 0.5881], ["Si", 0.1675, 0.3396, 0.587], ["Si", 0.3313, 0.6702, 0.59], ["Si", 0.3327, 0.1726, 0.5897], ["Si", 0.5016, 0.5076, 0.5879], ["Si", 0.6716, 0.8384, 0.5912], ["Si", 0.5029, 0.0045, 0.5914], ["Si", 0.6626, 0.3369, 0.5889], ["Si", 0.8338, 0.6727, 0.5909], ["Si", 0.8334, 0.174, 0.5886], ["C", 0.1676, 0.67, 0.5744], ["C", 0.3342, 0.004, 0.5779], ["C", 0.1676, 0.1696, 0.5755], ["C", 0.3344, 0.5063, 0.5753], ["C", 0.5023, 0.8371, 0.5779], ["C", 0.4982, 0.3359, 0.5754], ["C", 0.6697, 0.6731, 0.5757], ["C", 0.8356, 0.0067, 0.5764], ["C", 0.6663, 0.1712, 0.5761], ["C", 0.8324, 0.5035, 0.5775], ["C", 0.0011, 0.8355, 0.5757], ["C", 0.9986, 0.3378, 0.575], ["Si", 0.1669, 0.6671, 0.5347], ["Si", 0.3336, 0.0006, 0.536], ["Si", 0.167, 0.1667, 0.5349], ["Si", 0.3337, 0.5018, 0.535], ["Si", 0.5004, 0.8338, 0.5362], ["Si", 0.4995, 0.3333, 0.5349], ["Si", 0.6675, 0.6683, 0.5354], ["Si", 0.8334, 0.0009, 0.5354], ["Si", 0.6665, 0.1672, 0.5352], ["Si", 0.833, 0.5009, 0.5358], ["Si", 0.9999, 0.8332, 0.5352], ["Si", 0.9994, 0.3341, 0.5347], ["C", 0.1667, 0.5, 0.5219], ["C", 0.3333, 0.8333, 0.5219], ["C", 0.1667, 1.0, 0.5219], ["C", 0.3333, 0.3333, 0.5219], ["C", 0.5, 0.6667, 0.5219], ["C", 0.5, 0.1667, 0.5219], ["C", 0.6667, 0.5, 0.5219], ["C", 0.8333, 0.8333, 0.5219], ["C", 0.6667, 1.0, 0.5219], ["C", 0.8333, 0.3333, 0.5219], ["C", 0.0, 0.6667, 0.5219], ["C", 0.0, 0.1667, 0.5219], ["Si", 0.1667, 0.5, 0.4811], ["Si", 0.3333, 0.8333, 0.4811], ["Si", 0.1667, 1.0, 0.4811], ["Si", 0.3333, 0.3333, 0.4811], ["Si", 0.5, 0.6667, 0.4811], ["Si", 0.5, 0.1667, 0.4811], ["Si", 0.6667, 0.5, 0.4811], ["Si", 0.8333, 0.8333, 0.4811], ["Si", 0.6667, 1.0, 0.4811], ["Si", 0.8333, 0.3333, 0.4811], ["Si", 0.0, 0.6667, 0.4811], ["Si", 0.0, 0.1667, 0.4811], ["C", 0.1667, 0.6667, 0.4676], ["C", 0.3333, 0.0, 0.4676], ["C", 0.1667, 0.1667, 0.4676], ["C", 0.3333, 0.5, 0.4676], ["C", 0.5, 0.8333, 0.4676], ["C", 0.5, 0.3333, 0.4676], ["C", 0.6667, 0.6667, 0.4676], ["C", 0.8333, 0.0, 0.4676], ["C", 0.6667, 0.1667, 0.4676], ["C", 0.8333, 0.5, 0.4676], ["C", 0.0, 0.8333, 0.4676], ["C", 0.0, 0.3333, 0.4676], ["Si", 0.1667, 0.6667, 0.427], ["Si", 0.3333, 0.0, 0.427], ["Si", 0.1667, 0.1667, 0.427], ["Si", 0.3333, 0.5, 0.427], ["Si", 0.5, 0.8333, 0.427], ["Si", 0.5, 0.3333, 0.427], ["Si", 0.6667, 0.6667, 0.427], ["Si", 0.8333, 0.0, 0.427], ["Si", 0.6667, 0.1667, 0.427], ["Si", 0.8333, 0.5, 0.427], ["Si", 0.0, 0.8333, 0.427], ["Si", 0.0, 0.3333, 0.427], ["C", 1.0, 0.5, 0.4135], ["C", 0.1667, 0.8333, 0.4135], ["C", 0.0, 0.0, 0.4135], ["C", 0.1667, 0.3333, 0.4135], ["C", 0.3333, 0.6667, 0.4135], ["C", 0.3333, 0.1667, 0.4135], ["C", 0.5, 0.5, 0.4135], ["C", 0.6667, 0.8333, 0.4135], ["C", 0.5, 1.0, 0.4135], ["C", 0.6667, 0.3333, 0.4135], ["C", 0.8333, 0.6667, 0.4135], ["C", 0.8333, 0.1667, 0.4135], ["Si", 1.0, 0.5, 0.3728], ["Si", 0.1667, 0.8333, 0.3728], ["Si", 0.0, 0.0, 0.3728], ["Si", 0.1667, 0.3333, 0.3728], ["Si", 0.3333, 0.6667, 0.3728], ["Si", 0.3333, 0.1667, 0.3728], ["Si", 0.5, 0.5, 0.3728], ["Si", 0.6667, 0.8333, 0.3728], ["Si", 0.5, 1.0, 0.3728], ["Si", 0.6667, 0.3333, 0.3728], ["Si", 0.8333, 0.6667, 0.3728], ["Si", 0.8333, 0.1667, 0.3728], ["C", 0.1667, 0.6667, 0.3592], ["C", 0.3333, 0.0, 0.3592], ["C", 0.1667, 0.1667, 0.3592], ["C", 0.3333, 0.5, 0.3592], ["C", 0.5, 0.8333, 0.3592], ["C", 0.5, 0.3333, 0.3592], ["C", 0.6667, 0.6667, 0.3592], ["C", 0.8333, 0.0, 0.3592], ["C", 0.6667, 0.1667, 0.3592], ["C", 0.8333, 0.5, 0.3592], ["C", 0.0, 0.8333, 0.3592], ["C", 0.0, 0.3333, 0.3592], ["H", 0.1667, 0.6667, 0.3362], ["H", 0.3333, 0.0, 0.3362], ["H", 0.1667, 0.1667, 0.3362], ["H", 0.3333, 0.5, 0.3362], ["H", 0.5, 0.8333, 0.3362], ["H", 0.5, 0.3333, 0.3362], ["H", 0.6667, 0.6667, 0.3362], ["H", 0.8333, 0.0, 0.3362], ["H", 0.6667, 0.1667, 0.3362], ["H", 0.8333, 0.5, 0.3362], ["H", 0.0, 0.8333, 0.3362], ["H", 0.0, 0.3333, 0.3362], ["Si", 0.0001, 0.4988, 0.9991], ["Si", 0.1641, 0.8329, 0.0003], ["Si", 0.994, 0.9971, 0.9992], ["Si", 0.1612, 0.3334, 0.9995], ["Si", 0.3344, 0.6689, 0.0007], ["Si", 0.3317, 0.1747, 0.0015], ["Si", 0.4925, 0.4971, 0.9999], ["Si", 0.6644, 0.8303, 0.9997], ["Si", 0.497, 0.9997, 0.9997], ["Si", 0.6631, 0.329, 0.9995], ["Si", 0.8342, 0.665, 0.9994], ["Si", 0.8249, 0.1616, 0.9991], ["C", 0.1657, 0.6664, 0.0133], ["C", 0.3301, 0.0022, 0.0127], ["C", 0.1602, 0.1657, 0.0132], ["C", 0.3299, 0.4991, 0.0138], ["C", 0.5009, 0.8344, 0.0137], ["C", 0.5007, 0.3371, 0.0141], ["C", 0.6638, 0.663, 0.0121], ["C", 0.8287, 0.9971, 0.0132], ["C", 0.6624, 0.1638, 0.0139], ["C", 0.833, 0.4979, 0.0126], ["C", 0.9984, 0.8329, 0.0135], ["C", 0.994, 0.3306, 0.0127], ["Si", 0.1662, 0.6663, 0.0542], ["Si", 0.3326, 0.0004, 0.054], ["Si", 0.1651, 0.1663, 0.054], ["Si", 0.3329, 0.4997, 0.0543], ["Si", 0.5009, 0.834, 0.0542], ["Si", 0.5006, 0.3347, 0.0545], ["Si", 0.666, 0.6657, 0.0538], ["Si", 0.8322, 0.9995, 0.0539], ["Si", 0.6661, 0.166, 0.0541], ["Si", 0.8335, 0.4996, 0.0537], ["Si", 1.0, 0.8334, 0.0541], ["Si", 0.9986, 0.3328, 0.0538], ["C", 0.1667, 0.5, 0.0676], ["C", 0.3333, 0.8333, 0.0676], ["C", 0.1667, 1.0, 0.0676], ["C", 0.3333, 0.3333, 0.0676], ["C", 0.5, 0.6667, 0.0676], ["C", 0.5, 0.1667, 0.0676], ["C", 0.6667, 0.5, 0.0676], ["C", 0.8333, 0.8333, 0.0676], ["C", 0.6667, 1.0, 0.0676], ["C", 0.8333, 0.3333, 0.0676], ["C", 0.0, 0.6667, 0.0676], ["C", 0.0, 0.1667, 0.0676], ["Si", 0.1667, 0.5, 0.1083], ["Si", 0.3333, 0.8333, 0.1083], ["Si", 0.1667, 1.0, 0.1083], ["Si", 0.3333, 0.3333, 0.1083], ["Si", 0.5, 0.6667, 0.1083], ["Si", 0.5, 0.1667, 0.1083], ["Si", 0.6667, 0.5, 0.1083], ["Si", 0.8333, 0.8333, 0.1083], ["Si", 0.6667, 1.0, 0.1083], ["Si", 0.8333, 0.3333, 0.1083], ["Si", 0.0, 0.6667, 0.1083], ["Si", 0.0, 0.1667, 0.1083], ["C", 0.1667, 0.6667, 0.1219], ["C", 0.3333, 0.0, 0.1219], ["C", 0.1667, 0.1667, 0.1219], ["C", 0.3333, 0.5, 0.1219], ["C", 0.5, 0.8333, 0.1219], ["C", 0.5, 0.3333, 0.1219], ["C", 0.6667, 0.6667, 0.1219], ["C", 0.8333, 0.0, 0.1219], ["C", 0.6667, 0.1667, 0.1219], ["C", 0.8333, 0.5, 0.1219], ["C", 0.0, 0.8333, 0.1219], ["C", 0.0, 0.3333, 0.1219], ["Si", 0.1667, 0.6667, 0.1625], ["Si", 0.3333, 0.0, 0.1625], ["Si", 0.1667, 0.1667, 0.1625], ["Si", 0.3333, 0.5, 0.1625], ["Si", 0.5, 0.8333, 0.1625], ["Si", 0.5, 0.3333, 0.1625], ["Si", 0.6667, 0.6667, 0.1625], ["Si", 0.8333, 0.0, 0.1625], ["Si", 0.6667, 0.1667, 0.1625], ["Si", 0.8333, 0.5, 0.1625], ["Si", 0.0, 0.8333, 0.1625], ["Si", 0.0, 0.3333, 0.1625], ["C", 1.0, 0.5, 0.1759], ["C", 0.1667, 0.8333, 0.1759], ["C", 0.0, 0.0, 0.1759], ["C", 0.1667, 0.3333, 0.1759], ["C", 0.3333, 0.6667, 0.1759], ["C", 0.3333, 0.1667, 0.1759], ["C", 0.5, 0.5, 0.1759], ["C", 0.6667, 0.8333, 0.1759], ["C", 0.5, 1.0, 0.1759], ["C", 0.6667, 0.3333, 0.1759], ["C", 0.8333, 0.6667, 0.1759], ["C", 0.8333, 0.1667, 0.1759], ["Si", 1.0, 0.5, 0.2166], ["Si", 0.1667, 0.8333, 0.2166], ["Si", 0.0, 0.0, 0.2166], ["Si", 0.1667, 0.3333, 0.2166], ["Si", 0.3333, 0.6667, 0.2166], ["Si", 0.3333, 0.1667, 0.2166], ["Si", 0.5, 0.5, 0.2166], ["Si", 0.6667, 0.8333, 0.2166], ["Si", 0.5, 1.0, 0.2166], ["Si", 0.6667, 0.3333, 0.2166], ["Si", 0.8333, 0.6667, 0.2166], ["Si", 0.8333, 0.1667, 0.2166], ["C", 0.1667, 0.6667, 0.2302], ["C", 0.3333, 0.0, 0.2302], ["C", 0.1667, 0.1667, 0.2302], ["C", 0.3333, 0.5, 0.2302], ["C", 0.5, 0.8333, 0.2302], ["C", 0.5, 0.3333, 0.2302], ["C", 0.6667, 0.6667, 0.2302], ["C", 0.8333, 0.0, 0.2302], ["C", 0.6667, 0.1667, 0.2302], ["C", 0.8333, 0.5, 0.2302], ["C", 0.0, 0.8333, 0.2302], ["C", 0.0, 0.3333, 0.2302], ["H", 0.1667, 0.6667, 0.2532], ["H", 0.3333, 0.0, 0.2532], ["H", 0.1667, 0.1667, 0.2532], ["H", 0.3333, 0.5, 0.2532], ["H", 0.5, 0.8333, 0.2532], ["H", 0.5, 0.3333, 0.2532], ["H", 0.6667, 0.6667, 0.2532], ["H", 0.8333, 0.0, 0.2532], ["H", 0.6667, 0.1667, 0.2532], ["H", 0.8333, 0.5, 0.2532], ["H", 0.0, 0.8333, 0.2532], ["H", 0.0, 0.3333, 0.2532], ["Al", 0.1164, 0.3199, 0.6963], ["Si", 0.9779, 0.5867, 0.7867], ["O", 0.7893, 0.7805, 0.9092], ["O", 0.0566, 0.4098, 0.7247], ["O", 0.5044, 0.5014, 0.6222], ["O", 0.9732, 0.9842, 0.9647], ["O", 0.4649, 0.4979, 0.9615], ["O", 0.5261, 0.0272, 0.626], ["O", 0.1625, 0.3487, 0.9651], ["O", 0.2283, 0.1236, 0.8267], ["O", 0.3432, 0.2166, 0.9678], ["Al", 0.6769, 0.8425, 0.8923], ["O", 0.6257, 0.3815, 0.7234], ["Si", 0.1274, 0.8777, 0.7642], ["O", 0.2877, 0.4652, 0.688], ["O", 0.3533, 0.6825, 0.966], ["Si", 0.6763, 0.5349, 0.8051], ["O", 0.833, 0.1968, 0.6257], ["O", 0.0717, 0.1839, 0.6652], ["O", 0.7055, 0.9193, 0.7965], ["O", 0.3779, 0.258, 0.7503], ["O", 0.6605, 0.8072, 0.9631], ["Al", 0.1966, 0.1656, 0.7462], ["O", 0.4777, 0.5115, 0.7278], ["O", 0.5202, 0.357, 0.9231], ["Si", 0.4624, 0.0451, 0.7554], ["O", 0.0748, 0.9618, 0.9092], ["Al", 0.0933, 0.4156, 0.9386], ["Si", 0.6956, 0.8455, 0.6977], ["O", 0.9861, 0.667, 0.9111], ["Si", 0.8233, 0.0929, 0.805], ["Si", 0.1644, 0.669, 0.6393], ["Al", 0.2791, 0.741, 0.8333], ["O", 0.8414, 0.6921, 0.6257], ["O", 0.5751, 0.6879, 0.6859], ["Si", 0.0944, 0.0819, 0.8062], ["O", 0.1007, 0.9639, 0.738], ["O", 0.4717, 0.1031, 0.8352], ["Al", 0.0348, 0.5137, 0.6945], ["Si", 0.322, 0.6765, 0.8991], ["O", 0.8546, 0.8824, 0.6811], ["O", 0.4817, 0.9906, 0.965], ["O", 0.6198, 0.497, 0.772], ["O", 0.9488, 0.2887, 0.9194], ["O", 0.6251, 0.6394, 0.8179], ["O", 0.1501, 0.9904, 0.6758], ["Al", 0.0366, 0.9935, 0.7012], ["O", 0.0453, 0.7048, 0.7601], ["O", 0.3076, 0.671, 0.6249], ["O", 0.491, 0.4048, 0.676], ["O", 0.2385, 0.5287, 0.9172], ["Si", 0.4552, 0.5168, 0.6934], ["O", 0.156, 0.3363, 0.6211], ["Al", 0.329, 0.9071, 0.9426], ["O", 0.163, 0.8097, 0.6244], ["Si", 0.7279, 0.3484, 0.7047], ["Si", 0.797, 0.1567, 0.929], ["O", 0.1506, 0.6615, 0.6732], ["O", 0.0589, 0.9094, 0.7951], ["O", 0.3571, 0.0712, 0.9274], ["Si", 0.2368, 0.0942, 0.9079], ["O", 0.8526, 0.1365, 0.7688], ["O", 0.7475, 0.8687, 0.7311], ["O", 0.7751, 0.9977, 0.918], ["Al", 0.9112, 0.3072, 0.7495], ["O", 0.7621, 0.1834, 0.8197], ["O", 0.9988, 0.3623, 0.6738], ["O", 0.1621, 0.8183, 0.964], ["O", 0.6374, 0.322, 0.6255], ["O", 0.6483, 0.3909, 0.8207], ["O", 0.5624, 0.1663, 0.7777], ["O", 0.9195, 0.4284, 0.7753], ["O", 0.0158, 0.5124, 0.9626], ["O", 0.6528, 0.3117, 0.9656], ["O", 0.6524, 0.8574, 0.8572], ["O", 0.7027, 0.8516, 0.6256], ["Al", 0.0273, 0.7744, 0.828], ["O", 0.1277, 0.177, 0.7782], ["Al", 0.6644, 0.1798, 0.6425], ["O", 0.007, 0.9946, 0.6242], ["O", 0.8661, 0.4976, 0.6965], ["Al", 0.0099, 0.2798, 0.6436], ["Al", 0.5556, 0.2206, 0.9343], ["O", 0.247, 0.2456, 0.9199], ["Al", 0.6157, 0.2168, 0.8139], ["O", 0.2215, 0.8778, 0.8399], ["Al", 0.6018, 0.067, 0.7097], ["Al", 0.5852, 0.7779, 0.8242], ["Al", 0.7049, 0.9489, 0.759], ["Al", 0.844, 0.8405, 0.6424], ["O", 0.422, 0.7627, 0.8135], ["O", 0.3115, 0.8064, 0.9133], ["O", 0.3042, 0.1107, 0.8765], ["Si", 0.3849, 0.3333, 0.9417], ["O", 0.0921, 0.17, 0.7176], ["O", 0.0247, 0.521, 0.6239], ["O", 0.0961, 0.6529, 0.8134], ["O", 0.94, 0.7858, 0.8568], ["O", 0.6504, 0.2209, 0.6786], ["Si", 0.5238, 0.4087, 0.745], ["Al", 0.9512, 0.789, 0.8937], ["Al", 0.4965, 0.3604, 0.6413], ["O", 0.9567, 0.085, 0.8203], ["O", 0.2984, 0.9433, 0.7684], ["Al", 0.487, 0.6707, 0.9466], ["O", 0.8093, 0.1463, 0.9645], ["O", 0.4998, 0.7197, 0.9095], ["Si", 0.3138, 0.0571, 0.845], ["O", 0.6607, 0.1638, 0.9174], ["O", 0.7627, 0.2368, 0.7243], ["O", 0.3301, 0.192, 0.6268], ["O", 0.8545, 0.6722, 0.9646], ["O", 0.5583, 0.9608, 0.7462], ["Al", 0.9947, 0.6602, 0.9468], ["O", 0.8638, 0.6289, 0.8026], ["Al", 0.8347, 0.8945, 0.9402], ["O", 0.6556, 0.9677, 0.6887], ["O", 0.2886, 0.6653, 0.8657], ["O", 0.4528, 0.0793, 0.7217], ["Al", 0.1607, 0.1014, 0.6484]]}, "structure_after_r2scan": {"lattice_angstrom": [[9.228, 5.328, 0.0], [-9.228, 5.328, 0.0], [0.0, 0.0, 46.493]], "sites_fractional": [["Si", 0.0041, 0.5041, 0.5889], ["Si", 0.1668, 0.8293, 0.5896], ["Si", 0.0032, 0.9992, 0.5881], ["Si", 0.1684, 0.3376, 0.5873], ["Si", 0.3325, 0.6676, 0.5899], ["Si", 0.3335, 0.1692, 0.5896], ["Si", 0.5019, 0.504, 0.5885], ["Si", 0.6723, 0.8354, 0.5913], ["Si", 0.5039, 0.0016, 0.5915], ["Si", 0.6644, 0.3338, 0.589], ["Si", 0.8339, 0.6687, 0.5907], ["Si", 0.8356, 0.1713, 0.5886], ["C", 0.1683, 0.6677, 0.5745], ["C", 0.3348, 0.0011, 0.578], ["C", 0.1682, 0.1675, 0.5757], ["C", 0.3356, 0.5038, 0.5755], ["C", 0.5031, 0.8348, 0.5779], ["C", 0.4995, 0.3334, 0.5756], ["C", 0.6692, 0.6695, 0.5758], ["C", 0.8368, 0.004, 0.5766], ["C", 0.6679, 0.1686, 0.5762], ["C", 0.8331, 0.5006, 0.5774], ["C", 0.0019, 0.8326, 0.5757], ["C", 0.9997, 0.3359, 0.5751], ["Si", 0.1669, 0.6667, 0.5348], ["Si", 0.3335, 0.9999, 0.536], ["Si", 0.167, 0.1663, 0.535], ["Si", 0.334, 0.5014, 0.5351], ["Si", 0.5006, 0.8332, 0.5363], ["Si", 0.4997, 0.3329, 0.5351], ["Si", 0.6671, 0.6675, 0.5356], ["Si", 0.8337, 0.0006, 0.5355], ["Si", 0.6669, 0.1669, 0.5353], ["Si", 0.8331, 0.5002, 0.5358], ["Si", 0.0002, 0.8326, 0.5353], ["Si", 0.9995, 0.3338, 0.5349], ["C", 0.1667, 0.5, 0.5219], ["C", 0.3333, 0.8333, 0.5219], ["C", 0.1667, 1.0, 0.5219], ["C", 0.3333, 0.3333, 0.5219], ["C", 0.5, 0.6667, 0.5219], ["C", 0.5, 0.1667, 0.5219], ["C", 0.6667, 0.5, 0.5219], ["C", 0.8333, 0.8333, 0.5219], ["C", 0.6667, 1.0, 0.5219], ["C", 0.8333, 0.3333, 0.5219], ["C", 0.0, 0.6667, 0.5219], ["C", 0.0, 0.1667, 0.5219], ["Si", 0.1667, 0.5, 0.4811], ["Si", 0.3333, 0.8333, 0.4811], ["Si", 0.1667, 1.0, 0.4811], ["Si", 0.3333, 0.3333, 0.4811], ["Si", 0.5, 0.6667, 0.4811], ["Si", 0.5, 0.1667, 0.4811], ["Si", 0.6667, 0.5, 0.4811], ["Si", 0.8333, 0.8333, 0.4811], ["Si", 0.6667, 1.0, 0.4811], ["Si", 0.8333, 0.3333, 0.4811], ["Si", 0.0, 0.6667, 0.4811], ["Si", 0.0, 0.1667, 0.4811], ["C", 0.1667, 0.6667, 0.4676], ["C", 0.3333, 0.0, 0.4676], ["C", 0.1667, 0.1667, 0.4676], ["C", 0.3333, 0.5, 0.4676], ["C", 0.5, 0.8333, 0.4676], ["C", 0.5, 0.3333, 0.4676], ["C", 0.6667, 0.6667, 0.4676], ["C", 0.8333, 0.0, 0.4676], ["C", 0.6667, 0.1667, 0.4676], ["C", 0.8333, 0.5, 0.4676], ["C", 0.0, 0.8333, 0.4676], ["C", 0.0, 0.3333, 0.4676], ["Si", 0.1667, 0.6667, 0.427], ["Si", 0.3333, 0.0, 0.427], ["Si", 0.1667, 0.1667, 0.427], ["Si", 0.3333, 0.5, 0.427], ["Si", 0.5, 0.8333, 0.427], ["Si", 0.5, 0.3333, 0.427], ["Si", 0.6667, 0.6667, 0.427], ["Si", 0.8333, 0.0, 0.427], ["Si", 0.6667, 0.1667, 0.427], ["Si", 0.8333, 0.5, 0.427], ["Si", 0.0, 0.8333, 0.427], ["Si", 0.0, 0.3333, 0.427], ["C", 1.0, 0.5, 0.4135], ["C", 0.1667, 0.8333, 0.4135], ["C", 0.0, 0.0, 0.4135], ["C", 0.1667, 0.3333, 0.4135], ["C", 0.3333, 0.6667, 0.4135], ["C", 0.3333, 0.1667, 0.4135], ["C", 0.5, 0.5, 0.4135], ["C", 0.6667, 0.8333, 0.4135], ["C", 0.5, 1.0, 0.4135], ["C", 0.6667, 0.3333, 0.4135], ["C", 0.8333, 0.6667, 0.4135], ["C", 0.8333, 0.1667, 0.4135], ["Si", 1.0, 0.5, 0.3728], ["Si", 0.1667, 0.8333, 0.3728], ["Si", 0.0, 0.0, 0.3728], ["Si", 0.1667, 0.3333, 0.3728], ["Si", 0.3333, 0.6667, 0.3728], ["Si", 0.3333, 0.1667, 0.3728], ["Si", 0.5, 0.5, 0.3728], ["Si", 0.6667, 0.8333, 0.3728], ["Si", 0.5, 1.0, 0.3728], ["Si", 0.6667, 0.3333, 0.3728], ["Si", 0.8333, 0.6667, 0.3728], ["Si", 0.8333, 0.1667, 0.3728], ["C", 0.1667, 0.6667, 0.3592], ["C", 0.3333, 0.0, 0.3592], ["C", 0.1667, 0.1667, 0.3592], ["C", 0.3333, 0.5, 0.3592], ["C", 0.5, 0.8333, 0.3592], ["C", 0.5, 0.3333, 0.3592], ["C", 0.6667, 0.6667, 0.3592], ["C", 0.8333, 0.0, 0.3592], ["C", 0.6667, 0.1667, 0.3592], ["C", 0.8333, 0.5, 0.3592], ["C", 0.0, 0.8333, 0.3592], ["C", 0.0, 0.3333, 0.3592], ["H", 0.1667, 0.6667, 0.3362], ["H", 0.3333, 0.0, 0.3362], ["H", 0.1667, 0.1667, 0.3362], ["H", 0.3333, 0.5, 0.3362], ["H", 0.5, 0.8333, 0.3362], ["H", 0.5, 0.3333, 0.3362], ["H", 0.6667, 0.6667, 0.3362], ["H", 0.8333, 0.0, 0.3362], ["H", 0.6667, 0.1667, 0.3362], ["H", 0.8333, 0.5, 0.3362], ["H", 0.0, 0.8333, 0.3362], ["H", 0.0, 0.3333, 0.3362], ["Si", 0.0007, 0.4968, 0.9995], ["Si", 0.1651, 0.8315, 0.0004], ["Si", 0.9951, 0.996, 0.9993], ["Si", 0.1617, 0.3313, 0.9997], ["Si", 0.3351, 0.6675, 0.0009], ["Si", 0.332, 0.172, 0.0014], ["Si", 0.4927, 0.4946, 0.0002], ["Si", 0.6651, 0.8288, 0.9999], ["Si", 0.4975, 0.9983, 0.9999], ["Si", 0.6641, 0.3271, 0.9996], ["Si", 0.835, 0.6638, 0.9995], ["Si", 0.8257, 0.1599, 0.9993], ["C", 0.1663, 0.6651, 0.0134], ["C", 0.3305, 0.0007, 0.0129], ["C", 0.1614, 0.1643, 0.0132], ["C", 0.3303, 0.4976, 0.0139], ["C", 0.5015, 0.8334, 0.0138], ["C", 0.5009, 0.3348, 0.014], ["C", 0.6642, 0.6613, 0.0122], ["C", 0.8295, 0.996, 0.0132], ["C", 0.6633, 0.1624, 0.0139], ["C", 0.8331, 0.4965, 0.0126], ["C", 0.9993, 0.8318, 0.0135], ["C", 0.9944, 0.3289, 0.0128], ["Si", 0.1663, 0.6661, 0.0541], ["Si", 0.3325, 0.0001, 0.0539], ["Si", 0.1651, 0.1659, 0.0539], ["Si", 0.3329, 0.4994, 0.0542], ["Si", 0.5012, 0.834, 0.0542], ["Si", 0.5006, 0.3343, 0.0543], ["Si", 0.666, 0.6652, 0.0537], ["Si", 0.8322, 0.9992, 0.0539], ["Si", 0.6662, 0.1656, 0.054], ["Si", 0.8335, 0.4992, 0.0536], ["Si", 0.0002, 0.8333, 0.054], ["Si", 0.9985, 0.3324, 0.0537], ["C", 0.1667, 0.5, 0.0676], ["C", 0.3333, 0.8333, 0.0676], ["C", 0.1667, 1.0, 0.0676], ["C", 0.3333, 0.3333, 0.0676], ["C", 0.5, 0.6667, 0.0676], ["C", 0.5, 0.1667, 0.0676], ["C", 0.6667, 0.5, 0.0676], ["C", 0.8333, 0.8333, 0.0676], ["C", 0.6667, 1.0, 0.0676], ["C", 0.8333, 0.3333, 0.0676], ["C", 0.0, 0.6667, 0.0676], ["C", 0.0, 0.1667, 0.0676], ["Si", 0.1667, 0.5, 0.1083], ["Si", 0.3333, 0.8333, 0.1083], ["Si", 0.1667, 1.0, 0.1083], ["Si", 0.3333, 0.3333, 0.1083], ["Si", 0.5, 0.6667, 0.1083], ["Si", 0.5, 0.1667, 0.1083], ["Si", 0.6667, 0.5, 0.1083], ["Si", 0.8333, 0.8333, 0.1083], ["Si", 0.6667, 1.0, 0.1083], ["Si", 0.8333, 0.3333, 0.1083], ["Si", 0.0, 0.6667, 0.1083], ["Si", 0.0, 0.1667, 0.1083], ["C", 0.1667, 0.6667, 0.1219], ["C", 0.3333, 0.0, 0.1219], ["C", 0.1667, 0.1667, 0.1219], ["C", 0.3333, 0.5, 0.1219], ["C", 0.5, 0.8333, 0.1219], ["C", 0.5, 0.3333, 0.1219], ["C", 0.6667, 0.6667, 0.1219], ["C", 0.8333, 0.0, 0.1219], ["C", 0.6667, 0.1667, 0.1219], ["C", 0.8333, 0.5, 0.1219], ["C", 0.0, 0.8333, 0.1219], ["C", 0.0, 0.3333, 0.1219], ["Si", 0.1667, 0.6667, 0.1625], ["Si", 0.3333, 0.0, 0.1625], ["Si", 0.1667, 0.1667, 0.1625], ["Si", 0.3333, 0.5, 0.1625], ["Si", 0.5, 0.8333, 0.1625], ["Si", 0.5, 0.3333, 0.1625], ["Si", 0.6667, 0.6667, 0.1625], ["Si", 0.8333, 0.0, 0.1625], ["Si", 0.6667, 0.1667, 0.1625], ["Si", 0.8333, 0.5, 0.1625], ["Si", 0.0, 0.8333, 0.1625], ["Si", 0.0, 0.3333, 0.1625], ["C", 1.0, 0.5, 0.1759], ["C", 0.1667, 0.8333, 0.1759], ["C", 0.0, 0.0, 0.1759], ["C", 0.1667, 0.3333, 0.1759], ["C", 0.3333, 0.6667, 0.1759], ["C", 0.3333, 0.1667, 0.1759], ["C", 0.5, 0.5, 0.1759], ["C", 0.6667, 0.8333, 0.1759], ["C", 0.5, 1.0, 0.1759], ["C", 0.6667, 0.3333, 0.1759], ["C", 0.8333, 0.6667, 0.1759], ["C", 0.8333, 0.1667, 0.1759], ["Si", 1.0, 0.5, 0.2166], ["Si", 0.1667, 0.8333, 0.2166], ["Si", 0.0, 0.0, 0.2166], ["Si", 0.1667, 0.3333, 0.2166], ["Si", 0.3333, 0.6667, 0.2166], ["Si", 0.3333, 0.1667, 0.2166], ["Si", 0.5, 0.5, 0.2166], ["Si", 0.6667, 0.8333, 0.2166], ["Si", 0.5, 1.0, 0.2166], ["Si", 0.6667, 0.3333, 0.2166], ["Si", 0.8333, 0.6667, 0.2166], ["Si", 0.8333, 0.1667, 0.2166], ["C", 0.1667, 0.6667, 0.2302], ["C", 0.3333, 0.0, 0.2302], ["C", 0.1667, 0.1667, 0.2302], ["C", 0.3333, 0.5, 0.2302], ["C", 0.5, 0.8333, 0.2302], ["C", 0.5, 0.3333, 0.2302], ["C", 0.6667, 0.6667, 0.2302], ["C", 0.8333, 0.0, 0.2302], ["C", 0.6667, 0.1667, 0.2302], ["C", 0.8333, 0.5, 0.2302], ["C", 0.0, 0.8333, 0.2302], ["C", 0.0, 0.3333, 0.2302], ["H", 0.1667, 0.6667, 0.2532], ["H", 0.3333, 0.0, 0.2532], ["H", 0.1667, 0.1667, 0.2532], ["H", 0.3333, 0.5, 0.2532], ["H", 0.5, 0.8333, 0.2532], ["H", 0.5, 0.3333, 0.2532], ["H", 0.6667, 0.6667, 0.2532], ["H", 0.8333, 0.0, 0.2532], ["H", 0.6667, 0.1667, 0.2532], ["H", 0.8333, 0.5, 0.2532], ["H", 0.0, 0.8333, 0.2532], ["H", 0.0, 0.3333, 0.2532], ["Al", 0.1247, 0.301, 0.6966], ["Si", 0.9884, 0.5654, 0.7875], ["O", 0.7956, 0.7745, 0.9094], ["O", 0.0671, 0.3919, 0.7252], ["O", 0.5041, 0.4938, 0.6228], ["O", 0.9749, 0.9822, 0.9648], ["O", 0.4641, 0.492, 0.9614], ["O", 0.5284, 0.0226, 0.6261], ["O", 0.1615, 0.3437, 0.9653], ["O", 0.2503, 0.1079, 0.8236], ["O", 0.3436, 0.2105, 0.9674], ["Al", 0.6832, 0.8355, 0.8927], ["O", 0.638, 0.3599, 0.7252], ["Si", 0.136, 0.8542, 0.7641], ["O", 0.2998, 0.4447, 0.6906], ["O", 0.356, 0.6809, 0.9663], ["Si", 0.687, 0.5112, 0.8066], ["O", 0.8368, 0.191, 0.6259], ["O", 0.0843, 0.1744, 0.6648], ["O", 0.7191, 0.896, 0.7969], ["O", 0.3853, 0.2449, 0.7492], ["O", 0.6613, 0.8022, 0.9633], ["Al", 0.2048, 0.1445, 0.7454], ["O", 0.5048, 0.5053, 0.7285], ["O", 0.5259, 0.3536, 0.9233], ["Si", 0.4721, 0.0199, 0.7566], ["O", 0.08, 0.9538, 0.9097], ["Al", 0.095, 0.4126, 0.9391], ["Si", 0.7052, 0.8281, 0.6981], ["O", 0.9896, 0.659, 0.9115], ["Si", 0.8358, 0.0696, 0.8056], ["Si", 0.1663, 0.6637, 0.6394], ["Al", 0.2917, 0.7262, 0.8331], ["O", 0.8403, 0.6836, 0.6255], ["O", 0.5837, 0.6725, 0.6858], ["Si", 0.1077, 0.0613, 0.8055], ["O", 0.1107, 0.9413, 0.7376], ["O", 0.4868, 0.0851, 0.8388], ["Al", 0.0468, 0.5, 0.6951], ["Si", 0.3285, 0.6711, 0.8995], ["O", 0.8623, 0.8669, 0.6807], ["O", 0.4818, 0.9896, 0.9652], ["O", 0.6281, 0.472, 0.7737], ["O", 0.9533, 0.2837, 0.9195], ["O", 0.6355, 0.6154, 0.8197], ["O", 0.1562, 0.9736, 0.6756], ["Al", 0.0418, 0.9695, 0.7016], ["O", 0.0511, 0.681, 0.7603], ["O", 0.3093, 0.6674, 0.6248], ["O", 0.5065, 0.3926, 0.6765], ["O", 0.245, 0.5255, 0.9184], ["Si", 0.4692, 0.5018, 0.6945], ["O", 0.158, 0.3366, 0.6213], ["Al", 0.3313, 0.9031, 0.9424], ["O", 0.1651, 0.8059, 0.6248], ["Si", 0.7404, 0.3316, 0.7056], ["Si", 0.8014, 0.1509, 0.9291], ["O", 0.1572, 0.6496, 0.6734], ["O", 0.0689, 0.8876, 0.7948], ["O", 0.3628, 0.0673, 0.9264], ["Si", 0.2409, 0.0878, 0.9072], ["O", 0.8629, 0.1152, 0.7694], ["O", 0.7607, 0.8491, 0.7313], ["O", 0.7788, 0.991, 0.9184], ["Al", 0.9231, 0.2871, 0.7502], ["O", 0.7719, 0.157, 0.8206], ["O", 0.0095, 0.3492, 0.6744], ["O", 0.1642, 0.8161, 0.9639], ["O", 0.6404, 0.316, 0.6257], ["O", 0.662, 0.3678, 0.822], ["O", 0.5646, 0.1383, 0.78], ["O", 0.9316, 0.4065, 0.7765], ["O", 0.0172, 0.5095, 0.9629], ["O", 0.6552, 0.309, 0.9657], ["O", 0.6624, 0.8423, 0.8572], ["O", 0.7052, 0.8473, 0.6256], ["Al", 0.0382, 0.7563, 0.8283], ["O", 0.1342, 0.1526, 0.7773], ["Al", 0.668, 0.1736, 0.6424], ["O", 0.0094, 0.9869, 0.6242], ["O", 0.878, 0.4829, 0.6982], ["Al", 0.014, 0.2649, 0.644], ["Al", 0.5613, 0.217, 0.9343], ["O", 0.2533, 0.2406, 0.919], ["Al", 0.6263, 0.1922, 0.8157], ["O", 0.2333, 0.8622, 0.8396], ["Al", 0.6129, 0.05, 0.7105], ["Al", 0.5968, 0.7562, 0.8247], ["Al", 0.7177, 0.9279, 0.7595], ["Al", 0.845, 0.8324, 0.6418], ["O", 0.4335, 0.7405, 0.8138], ["O", 0.3179, 0.8022, 0.9133], ["O", 0.2993, 0.0978, 0.8751], ["Si", 0.3886, 0.3279, 0.9414], ["O", 0.0951, 0.1459, 0.7174], ["O", 0.0246, 0.5194, 0.6242], ["O", 0.1089, 0.6356, 0.8137], ["O", 0.9539, 0.7764, 0.8568], ["O", 0.662, 0.207, 0.6792], ["Si", 0.5364, 0.3921, 0.7457], ["Al", 0.9574, 0.782, 0.8937], ["Al", 0.4995, 0.353, 0.6411], ["O", 0.9717, 0.0642, 0.8205], ["O", 0.3059, 0.9149, 0.7684], ["Al", 0.4869, 0.6658, 0.947], ["O", 0.8103, 0.1427, 0.9646], ["O", 0.5052, 0.7152, 0.9099], ["Si", 0.3252, 0.0412, 0.8451], ["O", 0.665, 0.1584, 0.9175], ["O", 0.7747, 0.2182, 0.7249], ["O", 0.3321, 0.1848, 0.6268], ["O", 0.8571, 0.6721, 0.9647], ["O", 0.5705, 0.9399, 0.7472], ["Al", 0.9965, 0.6573, 0.9473], ["O", 0.8744, 0.6069, 0.8037], ["Al", 0.8365, 0.8854, 0.9409], ["O", 0.6654, 0.9505, 0.6897], ["O", 0.2954, 0.6537, 0.8662], ["O", 0.4633, 0.0587, 0.7231], ["Al", 0.1656, 0.0845, 0.6485]]}, "definitions": "The barrier for holes is the channel's valence edge less the insulator's, and that for electrons is the insulator's conduction edge less the channel's. By our own rule, the glass's valence edge passes over one filled level for every 20 anions, which in oxides usually puts it 0.2 to 0.7 eV under the highest, and with nitrogen can put it further. Its conduction edge passes over up to as many empty levels that are spread over fewer than ten atoms.", "notes_on_the_results": {"known_limit": "Against 12 measured cases on GaN and SiC, ten of this method's conduction edges were within about 0.8 eV, as often high as low. MgO's was about 3 eV too low, and that of an oxide of Al and Ti 1.5 eV too high. So a change in the barrier for electrons between insulators was no better than predicting none. "}, "run_times": ["r²SCAN and HSE06 on the channel's crystal (8 atoms): 8 s on 16 vCPUs (Intel Xeon).", "melt, quench and vibrations of the glass with PET-MAD, 6 runs (116 atoms): 2,317 to 2,415 s each on 4 vCPUs (AMD EPYC).", "r²SCAN relaxation of the glass in the DFT code, 6 runs (116 atoms): 118 to 211 s each on 16 vCPUs (AMD EPYC, Intel Xeon).", "levels of the glass in the DFT code, once with HSE06 and twice with dielectric-dependent PBE0, 6 runs (116 atoms): 167 to 314 s each on 16 vCPUs (AMD EPYC, Intel Xeon).", "melt and quench of the insulator on the channel with PET-MAD, 10 runs (288 atoms): 636 to 1,595 s each on 16 vCPUs (AMD EPYC, Intel Xeon).", "r²SCAN relaxation of the stack in the DFT code, 10 runs (384 atoms): 119 to 288 s each on 16 vCPUs (AMD EPYC, Intel Xeon)."]}